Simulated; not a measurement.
{"formula": "MnNi2Zn", "space_group": "Fm-3m", "property": "optical response and colour of a metal", "method": {"name": "r²SCAN", "program": "dft", "known_error": "In our tests on 21 metals, its reflectance near 633 nm missed the measured one by 4 percentage points in the median, but by 19 to 28 in copper, TiN and AuAl₂, and in an earlier test by 38 in VN."}, "notes": ["The spectrum is that of independent particles, without local fields or spin–orbit coupling. The free electrons' damping isn't calculated, but taken as 0.1 eV. The transitions between bands are smeared by 0.1 eV, and their lifetimes, which would smooth peaks and dips, are left out.", "A reflectance is a flat surface's at normal incidence, and the colour is that of its mirror reflection in daylight. They and ε are means over polarisations. The film is free-standing and has that mean ε, and the sunlight is AM1.5G. The sphere is far smaller than the wavelength, and a value for a range is a mean over photon energy. The dip is the lowest clear local minimum from 390 to 750 nm, and its place is only rough.", "These are the figures of the magnetic order that is given, and can change much with that order. The plasma energy and colour can be far off if the moments are false.", "The lowest plasmon is taken as the first energy at which ε₁ rises through zero with an ε₂ under 2, or under 5 if that zero is sharp. The strongest peak of energy loss can lie far higher. Over 8 eV ε₁ often grazes zero, so the plasmon can be many eV wide, and another zero could have counted. Its energy hasn't been tested against measurement.", "The remaining notes are on the crystal's structure and ground state.", "r²SCAN can give a metal moments that are too large, or that the real one lacks, and can choose the wrong order."], "structure": {"cell": {"a": 5.751}, "sites": [["Mn", "4a", 0, 0, 0], ["Ni", "8c", 0.25, 0.25, 0.25], ["Zn", "4b", 0.5, 0.5, 0.5]], "relaxed_in": "r²SCAN", "starting_structure": "a calculated one from the Materials Project"}, "values": {"unscreened_plasma_energy_of_free_electrons_eV": 6.46, "lowest_plasmon_eV": 14.79, "interband_onset_eV": null, "reflectance_percent": {"450 nm": 43, "550 nm": 52, "633 nm": 54, "650 nm": 56}, "permittivity_at_633_nm": {"ε1": -3.8, "ε2": 15}, "dip_in_reflectance": {"wavelength_nm": 420, "reflectance_percent": 38}, "interband_ε2": {"0.5 eV": 24, "0.75 eV": 16, "1 eV": 17, "1.25 eV": 17, "1.5 eV": 16, "2 eV": 14, "3 eV": 10, "5 eV": 5.9}, "plasmonic_quality_−ε1/ε2_at_633_nm": 0.26, "colour_CIELAB": {"L*": 77, "a*": -2, "b*": 9, "C*": 9}, "sunlight_absorbed_by_an_opaque_piece_percent": 38, "daylight_through_a_10_nm_film_percent": 31, "absorption_of_a_small_sphere_in_water_um2_per_um3": {"400 to 700 nm": 20, "700 to 1350 nm": 6.7}, "mean_interband_ε2_from_800_to_2500_nm": 17}, "ground_state": {"method": "r²SCAN", "program": "dft", "energy_above_hull_meV_per_atom": 0, "magnetic_order": "ferromagnetic"}, "notes_on_the_results": {"notes": ["The mean ε₁ first rises through zero at 2.80 eV, but with an ε₂ of 9.2 that is too damped to count as a plasmon. The lowest zero that is sharp, or has little loss, is the plasmon at 14.79 eV.", "Up to 8 eV, the mean ε₂ of the transitions between bands has a local peak of 18 at 3.6 eV. It is already over 1 at 0.3 eV, the lowest energy that is looked at, so no onset is given. A clear window, in which it stays under 1 just above the plasmon, is looked for only where the plasmon lies under 5 eV.", "Between 0.5 and 5 eV, a small sphere of it in water absorbs with its most prominent peak at 2.76 eV, where its cross-section for each volume is 29 μm² per μm³ and ε is −0.56 + 9.4i. By 5 eV that cross-section has risen further, to 86. The sphere's plasmon needs ε₁ near −3.5 and a small ε₂."]}, "run_times": {"this_property": ["r²SCAN single point with independent-particle optics (4 atoms, 16×16×16 k-mesh, 32 empty bands, k·p interpolation between the k-points, spin-polarised): 4.3 min on 4 vCPUs (AMD EPYC)."]}}